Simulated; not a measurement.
{"formula": "InGa3N4", "space_group": "P3m1", "property": "elastic stiffness", "method": {"name": "r²SCAN, from the stresses under strains of about 1% with the atoms relaxed, at 0 K", "program": "dft", "known_error": "In our tests of r²SCAN on semiconductors and insulators without moments, the bulk modulus was typically 6% from the measured one (167 crystals), and the shear modulus 4%, mostly too high (57)."}, "notes": ["The constants are the independent ones, in Voigt's notation, with x along a and y in the plane of a and b.", "The first three moduli are a polycrystal's, as Hill's means of Reuss's and Voigt's bounds, and they give the sound speeds and the Debye temperature. The hydrostatic bulk modulus is a single crystal's, in the limit of zero pressure. The minimum conductivity is Cahill's estimate of what vibrations alone would carry in the same solid fully disordered, at high temperature, and isn't the crystal's.", "An elastically stable crystal can still have unstable vibrations."], "structure": {"cell": {"a": 3.267, "c": 10.718}, "sites": [["In", "1a", 0, 0, 0], ["Ga", "1a", 0, 0, 0.4997], ["Ga", "1b", "1/3", "2/3", 0.2605], ["Ga", "1b", "1/3", "2/3", 0.7387], ["N", "1a", 0, 0, 0.2031], ["N", "1a", 0, 0, 0.6814], ["N", "1b", "1/3", "2/3", 0.4422], ["N", "1b", "1/3", "2/3", 0.9181]], "relaxed_in": "r²SCAN", "starting_structure": "a calculated one from the Alexandria database"}, "values": {"bulk_modulus_GPa": 176, "shear_modulus_GPa": 90.9, "young_modulus_GPa": 233, "poisson_ratio": 0.28, "elastically_stable": true, "elastic_constants_GPa": {"C11": 304, "C12": 117, "C13": 95.8, "C33": 364, "C44": 74.6, "C14": -0.6}, "density_g_per_cm3": 6.37, "hydrostatic_bulk_modulus_GPa": 176, "bulk_modulus_bounds_GPa": [176, 177], "shear_modulus_bounds_GPa": [89.2, 92.7], "universal_anisotropy_index": 0.2, "bulk_over_shear_modulus": 1.94, "young_moduli_along_x_y_z_GPa": [248, 248, 321], "linear_compressibilities_along_x_y_z_per_TPa": [1.99, 1.99, 1.7], "longitudinal_sound_speed_km_per_s": 6.83, "transverse_sound_speed_km_per_s": 3.78, "mean_sound_speed_km_per_s": 4.21, "debye_temperature_K": 542, "minimum_lattice_thermal_conductivity_W_per_m_K": 1.5}, "ground_state": {"method": "r²SCAN", "program": "dft", "energy_above_hull_meV_per_atom": 64, "magnetic_order": "none"}, "notes_on_the_results": {"notes": ["The remaining notes are on the crystal's structure and ground state.", "At its size, the gap in r²SCAN is typically 20 to 40% too narrow, by our tests, and can be under half the real one."]}, "run_times": {"this_property": ["r²SCAN relaxation in a fixed cell for the elastic constants, 4 runs (8 atoms, 225 k-points): from 6 s to 13 s (both of those: 5 steps) on 16 vCPUs (AMD EPYC), summing to 39 s.", "r²SCAN relaxation in a fixed cell for the elastic constants (8 atoms, 225 k-points, 1 step): 5 s on 4 vCPUs (AMD EPYC).", "Together these used 11 vCPU-minutes."]}}